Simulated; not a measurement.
{"formula": "BaTe2", "space_group": "I4/mcm", "property": "point defect", "of": {"defect": "N on Te's site"}, "method": {"name": "HSE06 supercell at one k-point, with the atoms held where r²SCAN+rVV10 left them after a search in PBEsol, and corrected for its size", "program": "VASP 6.6.1, with our DFT code for the band gap and the permittivities, and pydefect 0.10.1 for the correction", "known_error": "Only two deep acceptors' levels were checked, which were 0.06 and 0.13 eV deeper than measured."}, "notes": ["Charges from +1 to −1 were calculated, in a supercell of 48 atoms whose images lie 13.5 Å apart. There, at one mean-value k-point, away from Γ, VASP relaxed nine defect structures with PBEsol, and then, with r²SCAN+rVV10, the best at each charge that the defect held. A relaxation stops, often at its first step in the second functional, once it is predicted to gain under 4 meV more in the first or 8 meV in the second, and that gain is counted. One that runs out of steps may have up to 50 meV left. The size correction (after Kumagai and Oba) uses a static permittivity of 9.6 to 11.8 by axis.", "Only the nearest neighbours are listed, so longer bonds may be left out.", "The remaining notes are on the crystal's structure and ground state.", "Without spin–orbit coupling, a narrow gap in r²SCAN+rVV10 of a compound of Sb, Te, Hg or Tl can be too wide as well as too narrow."], "caution": "The crystal's structure or ground state is in some doubt; see the notes after the results.", "structure": {"cell": {"a": 7.204, "c": 8.925}, "sites": [["Ba", "4a", 0, 0, 0.25], ["Te", "8h", 0.1368, 0.6368, 0]], "relaxed_in": "r²SCAN+rVV10", "starting_structure": "a calculated one from the Materials Project"}, "values": {"host_band_gap_eV": 1.12, "stable_charges": [0, -1], "transition_levels": [{"charges": "0/-1", "above_valence_band_eV": 0.31, "below_conduction_band_eV": 0.81}]}, "ground_state": {"method": "r²SCAN+rVV10", "program": "our DFT code", "energy_above_hull_meV_per_atom": 0, "magnetic_order": "none"}, "notes_on_the_results": {"notes": ["VASP then ran HSE06 on two of the defect's structures and on the perfect cell, with the atoms held. Those are the states that were stable in r²SCAN or might become so, and the hybrid hasn't tested any other charge. The valence-band top is the perfect cell's highest level, moved by r²SCAN's step from its k-point to the true top, and the gap of 1.1 eV is HSE06's by our DFT code. These values leave out spin–orbit coupling, which narrows the ground state's gap by 0.05 eV.", "As the Fermi level rises through the gap, the defect's charge goes from 0 to −1. (0/−1) lies 0.31 eV above the valence-band top and 0.81 eV below the conduction-band bottom. No positive state was found to be stable in the gap.", "Counting from the valence-band top, the study from r²SCAN+rVV10's energies, in the same gap, has (0/−1) at 0.24 eV.", "At a charge of −1, it has 1 Te at 2.09 Å, where Te had 1 Te at 2.79 Å, and lies 0.5 Å off the site, and one Te atom has moved 1.2 Å towards the defect's site. At a charge of 0, with one unpaired electron and 71% of the atoms' spin on one N, it has 1 Te at 1.99 Å, where Te had 1 Te at 2.79 Å, and lies 0.5 Å off the site, and one Te atom has moved 1.3 Å towards the defect's site.", "The remaining notes are on the crystal's structure and ground state.", "Learned potentials relaxed some other structures of this formula and put them higher, and DFT didn't calculate them, so one may still be lower."]}, "run_times": {"this_property": ["Our DFT code, r²SCAN single point, 2 runs (6 atoms): 7 s (75 k-points) and 7 s (192 k-points) on 4 vCPUs (AMD EPYC).", "Our DFT code, r²SCAN single point with band energies, 3 runs (6 atoms, 5×5×5 k-mesh): from 7 s (bands at 11 k-points) to 12 s (bands at 59 k-points) on 4 vCPUs (AMD EPYC), summing to 27 s.", "Our DFT code, HSE06 single point with band energies (6 atoms, 75 k-points, bands at 5 k-points): 80 s on 16 vCPUs (AMD EPYC).", "Our DFT code, r²SCAN DFPT Γ-point phonons, permittivity and Born charges with their ground state (6 atoms, 75 k-points, 7×7×7 k-mesh for the density and further k-points of its own for the field's response): 44 s on 16 vCPUs (AMD EPYC).", "pydefect, finite-size charge corrections, 8 runs: 2 s each on 4 vCPUs (AMD EPYC), summing to 16 s.", "Its runs, timed or not, include those on the perfect crystal, and the semilocal search for the defect's structures."]}}